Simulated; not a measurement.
{"series": "Capture at the levels of Be_Ga–Fe_Ga in β-Ga₂O₃", "what_changes": "the charge", "about": "These values are gathered from the members' own records, and the series may have further members that aren't given here. A pair of members is compared in the methods that have both. The methods disagree on it if two put it in opposite orders, each by more than any stated margin, and it's otherwise too close to tell if one is within that margin. Signs are counted likewise. A percentage is null where the mean size is within the margin. Agreement between methods doesn't show that they're right.", "quantities": [{"quantity": "the level above the valence band, in eV", "methods_and_checks": ["DFT, in supercells of 120 to 224 sites, with the screened hybrid HSE06, r²SCAN with 1/ε∞ of exact exchange (DD-r²SCAN), the middle-range hybrid HISS and plain r²SCAN. Each has its own band edges and its own curves, along the line between the two charges' minima. A small v is a vacancy. HSE06's levels passed their lab check, missing 55 measured ones, mostly in Si, Ge and GaN, by 0.13 eV on average (10% of the gap), while HISS's and r²SCAN's failed it. HSE06's differences within a host missed by 0.14 eV, nearly their own mean size, its only three in oxides were about 0.4 eV too shallow, and no gate oxide or silicon nitride was checked."], "members": [{"member": "(+1/0)", "note": "It lies on site 1 of Ga's 2 kinds (4 O at a mean 1.84 Å in the crystal) and site 2 of Ga's 2 kinds (6 O at a mean 2.00 Å in the crystal). Its own record has further notes.", "HSE06": 0.84, "HISS": 1.17, "r²SCAN": 0.71}, {"member": "(0/-1)", "note": "It lies on site 1 of Ga's 2 kinds (4 O at a mean 1.84 Å in the crystal) and site 2 of Ga's 2 kinds (6 O at a mean 2.00 Å in the crystal).", "HSE06": 1.31, "HISS": 1.54, "r²SCAN": 1.06}, {"member": "(-1/-2)", "note": "It lies on site 1 of Ga's 2 kinds (4 O at a mean 1.84 Å in the crystal) and site 2 of Ga's 2 kinds (6 O at a mean 2.00 Å in the crystal). Its own record has further notes. It's outside the gap in r²SCAN.", "HSE06": 4.08, "DD-r²SCAN": 4.89, "HISS": 4.4, "r²SCAN": 3.49}], "agreement": {"margin": 0.03, "all methods": {"on_each_member's_sign": {"agree": 3, "disagree": 0}, "on_each_pair's_order": {"agree": 3, "disagree": 0}}, "HISS against HSE06": {"on_each_member's_sign": {"agree": 3, "disagree": 0}, "on_each_pair's_order": {"agree": 3, "disagree": 0}, "mean_difference": 0.293, "mean_absolute_difference_as_percent_of_the_mean_size": 14.1, "mean_absolute_difference_in_changes_between_members_as_percent_of_their_mean_size": 3.1}, "r²SCAN against HSE06": {"on_each_member's_sign": {"agree": 3, "disagree": 0}, "on_each_pair's_order": {"agree": 3, "disagree": 0}, "mean_difference": -0.323, "mean_absolute_difference_as_percent_of_the_mean_size": 15.6, "mean_absolute_difference_in_changes_between_members_as_percent_of_their_mean_size": 14.2}}}, {"quantity": "the mean of the two charges' relaxation energies, in eV", "methods_and_checks": ["DFT, in supercells of 120 to 224 sites, with the screened hybrid HSE06, r²SCAN with 1/ε∞ of exact exchange (DD-r²SCAN), the middle-range hybrid HISS and plain r²SCAN. Each has its own band edges and its own curves, along the line between the two charges' minima. A small v is a vacancy. These missed their lab check: 20 in HSE06, mostly in GaN, were too large by 0.17 eV on average (53% of their mean), as an offset and not a factor, though changes within a host were good to 28%."], "members": [{"member": "(+1/0)", "note": "It lies on site 1 of Ga's 2 kinds (4 O at a mean 1.84 Å in the crystal) and site 2 of Ga's 2 kinds (6 O at a mean 2.00 Å in the crystal). Its own record has further notes.", "HSE06": 1.03, "HISS": 1.24, "r²SCAN": 0.93}, {"member": "(0/-1)", "note": "It lies on site 1 of Ga's 2 kinds (4 O at a mean 1.84 Å in the crystal) and site 2 of Ga's 2 kinds (6 O at a mean 2.00 Å in the crystal). r²SCAN's rests on an extended curve.", "HSE06": 1.42, "HISS": 1.5, "r²SCAN": 1.28}, {"member": "(-1/-2)", "note": "It lies on site 1 of Ga's 2 kinds (4 O at a mean 1.84 Å in the crystal) and site 2 of Ga's 2 kinds (6 O at a mean 2.00 Å in the crystal). Its own record has further notes. r²SCAN's rests on an extended curve.", "HSE06": 0.98, "DD-r²SCAN": 1.05, "HISS": 1.08, "r²SCAN": 0.69}], "agreement": {"margin": 0.03, "all methods": {"on_each_member's_sign": {"agree": 3, "disagree": 0}, "on_each_pair's_order": {"agree": 3, "disagree": 0}}, "HISS against HSE06": {"on_each_member's_sign": {"agree": 3, "disagree": 0}, "on_each_pair's_order": {"agree": 3, "disagree": 0}, "mean_difference": 0.13, "mean_absolute_difference_as_percent_of_the_mean_size": 11.4, "mean_absolute_difference_in_changes_between_members_as_percent_of_their_mean_size": 29.5}, "r²SCAN against HSE06": {"on_each_member's_sign": {"agree": 3, "disagree": 0}, "on_each_pair's_order": {"agree": 3, "disagree": 0}, "mean_difference": -0.177, "mean_absolute_difference_as_percent_of_the_mean_size": 15.5, "mean_absolute_difference_in_changes_between_members_as_percent_of_their_mean_size": 43.2}}}, {"quantity": "the classical barrier to capturing an electron, in eV, where the level is in the gap and the curves give one under 2.5", "methods_and_checks": ["DFT, in supercells of 120 to 224 sites, with the screened hybrid HSE06, r²SCAN with 1/ε∞ of exact exchange (DD-r²SCAN), the middle-range hybrid HISS and plain r²SCAN. Each has its own band edges and its own curves, along the line between the two charges' minima. A small v is a vacancy. These missed their lab check: half of 16 in HSE06 were 0.12 to 2.3 eV where the measured activation energy is under 0.09, so a high one doesn't show that the real capture is slow."], "members": [{"member": "(+1/0)", "note": "It lies on site 1 of Ga's 2 kinds (4 O at a mean 1.84 Å in the crystal) and site 2 of Ga's 2 kinds (6 O at a mean 2.00 Å in the crystal). Its own record has further notes."}, {"member": "(0/-1)", "note": "It lies on site 1 of Ga's 2 kinds (4 O at a mean 1.84 Å in the crystal) and site 2 of Ga's 2 kinds (6 O at a mean 2.00 Å in the crystal).", "r²SCAN": 0.03}, {"member": "(-1/-2)", "note": "It lies on site 1 of Ga's 2 kinds (4 O at a mean 1.84 Å in the crystal) and site 2 of Ga's 2 kinds (6 O at a mean 2.00 Å in the crystal). Its own record has further notes.", "DD-r²SCAN": 0.04, "HISS": 0.0}]}, {"quantity": "the classical barrier to capturing a hole, in eV, where the level is in the gap and the curves give one under 2.5", "methods_and_checks": ["DFT, in supercells of 120 to 224 sites, with the screened hybrid HSE06, r²SCAN with 1/ε∞ of exact exchange (DD-r²SCAN), the middle-range hybrid HISS and plain r²SCAN. Each has its own band edges and its own curves, along the line between the two charges' minima. A small v is a vacancy. These missed their lab check: half of 16 in HSE06 were 0.12 to 2.3 eV where the measured activation energy is under 0.09, so a high one doesn't show that the real capture is slow."], "members": [{"member": "(+1/0)", "note": "It lies on site 1 of Ga's 2 kinds (4 O at a mean 1.84 Å in the crystal) and site 2 of Ga's 2 kinds (6 O at a mean 2.00 Å in the crystal). Its own record has further notes.", "HSE06": 0.0, "HISS": 0.0, "r²SCAN": 0.01}, {"member": "(0/-1)", "note": "It lies on site 1 of Ga's 2 kinds (4 O at a mean 1.84 Å in the crystal) and site 2 of Ga's 2 kinds (6 O at a mean 2.00 Å in the crystal). HSE06's, HISS's and r²SCAN's rest on an extended curve.", "HSE06": 0.02, "HISS": 0.03, "r²SCAN": 0.0}, {"member": "(-1/-2)", "note": "It lies on site 1 of Ga's 2 kinds (4 O at a mean 1.84 Å in the crystal) and site 2 of Ga's 2 kinds (6 O at a mean 2.00 Å in the crystal). Its own record has further notes."}]}]}